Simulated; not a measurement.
{"formula": "Pd2Ag2Ga7", "space_group": "C2/m", "property": "Bader charges", "method": {"name": "r²SCAN, with Bader's analysis of the density", "program": "our DFT code", "known_error": "In our tests on over 100 crystals, our DFT code's and VASP's mean charges of an element differed by 0.01 e in the median, and by about 0.3 e at most, in perchlorates, where our DFT code's match a calculation with all the electrons."}, "notes": ["Sites are numbered by element in the order of the structure's list, and are given only where an element's atoms differ by 0.05 e or more.", "A Bader charge is not an oxidation state: in a salt it's usually smaller, and in an alloy it also counts how the atoms share the space.", "Our own script averages the atoms' charges, and gives any maximum of the density on a bond between two like atoms of a non-metal or metalloid to those atoms.", "Electrons between the atoms, as in an electride, count as an atom's unless the density has a maximum there."], "structure": {"cell": {"a": 6.291, "b": 7.749, "c": 7.674, "beta": 104.14}, "sites": [["Pd", "4i", 0.398, 0, 0.6529], ["Ag", "4g", 0, 0.3096, 0], ["Ga", "2c", 0, 0, 0.5], ["Ga", "4i", 0.1198, 0, 0.8718], ["Ga", "8j", 0.2349, 0.312, 0.6785]], "relaxed_in": "r²SCAN", "starting_structure": "a calculated one from the Alexandria database"}, "values": {"mean_charges_e": {"Pd": -0.66, "Ag": -0.17, "Ga": 0.24}, "charges_of_unlike_sites_e": {"Ga1": 0.07, "Ga2": 0.18, "Ga3": 0.31}, "mean_basin_volumes_Å3": {"Pd": 17.9, "Ag": 18.4, "Ga": 15.5}}, "ground_state": {"method": "r²SCAN", "program": "our DFT code", "energy_above_hull_meV_per_atom": 85, "magnetic_order": "none"}, "run_times": {"this_property": ["Our DFT code, r²SCAN single point with Bader charges (11 atoms, 480 k-points): 14 s on 16 vCPUs (AMD EPYC)."]}}